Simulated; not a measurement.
{"material": "amorphous SiO₂/largely crystalline HfO₂ with an oxide layer of La, at 3.6×10¹⁴ cations/cm²", "family": "thinner and thicker dipole layers between amorphous silica and largely crystalline hafnia", "design": {"dopant": "La", "codopant": null, "share": 50, "cations": 4}, "added_cations_1e14_per_cm2": {"La": 3.63}, "method": "Learned potentials made this structure. NEP89 quenched the two films, and PET-MAD relaxed them, and then, with every mass set to 25 u, melted the middle of the stack at 5000 K, held it at 3200 K for 4.5 ps, cooled it to 1400 K in 9 ps and then to 100 K, and relaxed it. r²SCAN at 500 eV (PAW, Γ point, dipole correction) then relaxed it for up to 12 steps, towards 0.12 eV/Å. Atoms tagged 0 stayed where the potentials put them, and those tagged 2 moved as one body. The undoped stacks' and crystalline oxides' values were calculated beforehand in the DFT code, with the same PAW files. A threshold shift is the vacuum step of a blank, which is the same stack with a layer of HfO₂, less this stack's. The blank's layer has as many cations as this one. What HSE06 adds to the blank is taken from a blank with eight. No cell was tested for whether bonds still join the silica to the hafnia.", "check_against_measurements": "At this dose the method failed its check. With La, Al and Y, mean shifts from the blank were 0.165 V off, where predicting no shift gives 0.166, though the three came out in the measured order. From the stack with no layer, which wasn't the check's zero, they were 0.05 V off. The measured values were interpolated or scaled from other doses, and the other elements and quantities are unchecked at this one. Measured with La alone, in other stacks: −55 mV for each 10¹⁴/cm² (Suarez-Segovia et al., IEEE Electron Device Letters), and −0.35 V from a cap of unknown dose (Sato et al., VLSI Symposium 2008).", "limits": "There is no silicon channel, gate metal or fixed charge, and the layer was put at the interface by hand. The potentials have no explicit long-range electrostatics. PET-MAD's energies favour large dipoles more than r²SCAN's do, so it probably exaggerates differences between layers. The slab's free faces can set its gap. The melt's height is fixed by an assumed volume for each oxide, which the added thickness mostly repeats.", "note": "This is one small glass. Its step scatters from glass to glass by 0.6 to 1.2 V, depending on the layer, so only the mean of many is a prediction. A state's shares are as the DFT code divides it among the atoms, and another division would give other shares.", "zero_of_the_shifts": "The blank only adds HfO₂ to HfO₂, which should shift nothing, yet its vacuum step lies 0.21 ± 0.05 V from that of the stack with no layer, for an unknown cause. So the zero of these shifts is unsure by about that much, and those from the blank were mostly more negative than the measured ones.", "threshold_shift_of_all_cells_V": {"mean": -0.358, "standard_error": 0.069, "cells": 128, "mean_from_the_stack_with_no_layer": -0.145}, "r2SCAN": {"vacuum_step_hafnia_less_silica_eV": -1.861, "slab_gap_eV": 3.923, "highest_filled_state_shares": {"O": 0.94, "Si": 0.03, "Hf": 0.0, "La": 0.02}, "lowest_empty_state_shares": {"O": 0.4, "Si": 0.0, "Hf": 0.59, "La": 0.01}, "threshold_shift_V": 0.801, "largest_force_left_eV_per_angstrom": 0.032, "dopants": {"La": {"effective_coordination_number": 5.53, "oxygen_bond_angstrom": 2.409, "share_of_its_oxygens_on_Si": 0.71, "share_of_its_oxygens_on_Hf": 0.57}}, "Si_O_Si_bridges": 40, "oxygens_on_one_Si": 16, "O_O_bonds": 0}, "structure_from_the_learned_potentials": {"cell_angstrom": [10.5, 10.5, 28.0], "elements": "O O Si O O O O Si Si O O Si O O O Si O O Si Si Si O O Si O O O Si O O Si Si O O O O O Si Si O O O Si Si O O Si O O Si O O O O O O O O O Si O Si Si O O O O Si Si O O Si Hf O O O Hf Hf O O O Hf O Hf O Hf Hf O O Hf Hf O O O O Hf O O O O Hf Hf O Hf Hf O O O O O O O O O Hf Hf Hf Hf O O O O O Hf O O Hf O O O O Hf O O O Hf Hf O O O Hf O O O O O O La O O La La O La", "tags": "1000101110101100011011011111001100111011010100010001010111100101000010001122121211112122222221222112121221121122111212221221111111121222112212211111111111", "positions_angstrom": [[2.031, 1.604, 15.347], [0.514, 7.755, 8.121], [7.578, 5.099, 6.16], [5.448, 2.96, 7.514], [10.487, 9.565, 10.643], [6.96, 9.418, 5.942], [7.647, 9.823, 10.401], [9.478, 5.147, 11.203], [2.622, 0.531, 9.564], [1.35, 4.02, 5.575], [1.24, 9.128, 14.304], [0.034, 3.964, 6.56], [1.231, 1.317, 9.781], [4.606, 9.427, 12.814], [3.249, 5.728, 5.805], [6.077, 6.374, 8.413], [7.47, 6.648, 5.586], [9.836, 6.251, 10.005], [10.316, 0.557, 10.156], [3.808, 7.034, 6.57], [7.052, 4.556, 12.644], [2.379, 4.533, 11.908], [5.039, 7.69, 5.741], [5.685, 8.487, 13.657], [1.058, 6.755, 15.147], [5.488, 0.622, 10.893], [7.832, 3.131, 12.483], [4.953, 5.194, 10.699], [6.71, 7.757, 7.846], [0.316, 5.029, 7.751], [6.778, 0.529, 9.893], [4.326, 0.303, 11.936], [4.504, 6.445, 7.944], [2.979, 3.756, 7.646], [10.304, 4.974, 12.566], [3.865, 1.369, 13.073], [8.002, 5.65, 11.852], [4.164, 3.02, 8.471], [0.968, 7.622, 13.731], [4.991, 7.068, 13.999], [4.05, 3.232, 5.323], [1.802, 6.097, 9.782], [5.555, 2.891, 5.907], [8.502, 2.549, 11.09], [9.461, 0.794, 8.754], [3.743, 1.508, 8.879], [9.966, 0.881, 7.224], [3.048, 10.48, 11.012], [0.534, 10.145, 6.911], [2.902, 4.169, 6.055], [2.411, 9.718, 8.651], [6.145, 6.05, 9.972], [6.595, 4.036, 5.395], [5.562, 4.529, 12.054], [0.008, 2.388, 6.947], [6.963, 4.908, 14.23], [7.075, 8.369, 12.961], [3.929, 6.37, 11.09], [1.732, 7.123, 12.4], [0.559, 6.25, 8.762], [9.084, 4.483, 5.994], [2.162, 8.551, 17.724], [1.488, 8.949, 7.565], [4.48, 3.966, 9.759], [8.576, 0.774, 6.414], [6.12, 1.372, 5.732], [6.996, 5.216, 7.695], [7.029, 0.372, 6.668], [2.364, 6.016, 11.331], [2.605, 8.134, 6.679], [6.599, 0.377, 8.293], [6.583, 7.89, 6.222], [2.08, 1.514, 17.31], [3.049, 7.329, 17.04], [6.697, 5.528, 22.669], [1.778, 0.28, 20.863], [4.112, 3.783, 18.542], [2.889, 9.027, 21.145], [0.356, 5.479, 17.989], [9.555, 3.778, 20.665], [5.866, 6.938, 16.745], [1.942, 5.404, 16.514], [10.022, 0.002, 16.862], [9.936, 3.731, 18.503], [4.255, 2.03, 22.634], [10.019, 8.895, 15.716], [0.303, 0.277, 22.25], [4.308, 0.281, 20.669], [9.504, 2.03, 22.625], [2.892, 2.03, 21.154], [8.139, 5.527, 21.142], [9.502, 5.533, 22.621], [6.698, 9.023, 22.67], [4.156, 0.834, 16.986], [1.446, 2.028, 22.677], [5.554, 0.274, 22.254], [4.306, 3.777, 20.67], [8.405, 5.415, 19.048], [3.202, 1.942, 19.08], [7.024, 3.775, 20.862], [4.634, 7.087, 18.544], [5.552, 7.275, 22.248], [9.826, 7.65, 13.682], [5.553, 3.776, 22.255], [8.141, 2.027, 21.147], [5.683, 5.369, 18.973], [3.129, 5.558, 18.953], [1.775, 3.778, 20.864], [5.539, 8.933, 18.369], [3.438, 5.016, 15.147], [9.553, 7.277, 20.658], [7.025, 0.276, 20.86], [8.634, 3.921, 16.977], [2.073, 9.919, 16.912], [6.902, 8.85, 16.652], [0.3, 3.778, 22.253], [5.329, 5.615, 15.312], [2.889, 5.53, 21.148], [1.445, 5.53, 22.671], [9.557, 0.282, 20.663], [5.481, 4.116, 16.818], [4.303, 7.275, 20.664], [6.698, 2.024, 22.674], [5.176, 0.522, 18.583], [8.329, 2.322, 19.03], [5.764, 2.461, 18.802], [9.0, 0.425, 18.427], [5.62, 9.254, 15.159], [2.54, 3.576, 17.268], [0.76, 4.224, 15.387], [8.252, 9.464, 15.318], [0.3, 7.277, 22.245], [8.566, 8.945, 18.964], [1.772, 7.278, 20.853], [4.255, 9.026, 22.62], [8.139, 9.026, 21.14], [6.984, 3.975, 18.198], [0.337, 1.976, 18.322], [7.023, 7.277, 20.852], [1.447, 9.024, 22.67], [9.535, 7.096, 18.522], [9.504, 9.028, 22.615], [4.253, 5.53, 22.625], [7.106, 0.25, 17.639], [9.236, 3.796, 10.364], [0.602, 8.111, 17.766], [2.991, 8.797, 19.072], [8.749, 8.287, 11.455], [9.615, 1.427, 11.378], [7.354, 2.042, 10.112], [9.431, 5.348, 14.792], [3.346, 10.264, 14.871], [8.766, 7.394, 16.673], [2.3, 3.303, 13.726]]}, "structure_after_r2SCAN": {"cell_angstrom": [10.5, 10.5, 28.0], "elements": "O O Si O O O O Si Si O O Si O O O Si O O Si Si Si O O Si O O O Si O O Si Si O O O O O Si Si O O O Si Si O O Si O O Si O O O O O O O O O Si O Si Si O O O O Si Si O O Si Hf O O O Hf Hf O O O Hf O Hf O Hf Hf O O Hf Hf O O O O Hf O O O O Hf Hf O Hf Hf O O O O O O O O O Hf Hf Hf Hf O O O O O Hf O O Hf O O O O Hf O O O Hf Hf O O O Hf O O O O O O La O O La La O La", "tags": "1000101110101100011011011111001100111011010100010001010111100101000010001122121211112122222221222112121221121122111212221221111111121222112212211111111111", "positions_angstrom": [[2.245, 1.65, 15.202], [0.514, 7.755, 8.121], [7.578, 5.099, 6.16], [5.448, 2.96, 7.514], [10.539, 9.506, 10.552], [6.96, 9.418, 5.942], [7.649, 9.897, 10.475], [9.653, 5.062, 11.216], [2.641, 0.521, 9.554], [1.35, 4.02, 5.575], [1.46, 9.141, 14.109], [0.034, 3.964, 6.56], [1.252, 1.304, 9.8], [4.846, 9.486, 12.65], [3.249, 5.728, 5.805], [6.077, 6.374, 8.413], [7.47, 6.648, 5.586], [9.945, 6.204, 10.044], [10.345, 0.513, 10.13], [3.808, 7.034, 6.57], [7.182, 4.517, 12.592], [2.522, 4.521, 11.679], [5.039, 7.69, 5.741], [5.789, 8.446, 13.523], [1.253, 6.775, 14.959], [5.522, 0.815, 10.785], [7.916, 3.077, 12.442], [5.054, 5.178, 10.674], [6.71, 7.757, 7.846], [0.316, 5.029, 7.751], [6.838, 0.602, 9.864], [4.423, 0.351, 11.821], [4.504, 6.445, 7.944], [2.979, 3.756, 7.646], [10.503, 4.854, 12.558], [3.949, 1.41, 12.947], [8.185, 5.574, 11.832], [4.164, 3.02, 8.471], [1.148, 7.637, 13.544], [4.931, 7.125, 13.89], [4.05, 3.232, 5.323], [1.908, 6.129, 9.638], [5.555, 2.891, 5.907], [8.603, 2.509, 11.057], [9.461, 0.794, 8.754], [3.743, 1.508, 8.879], [9.966, 0.881, 7.224], [3.127, 10.433, 10.967], [0.534, 10.145, 6.911], [2.902, 4.169, 6.055], [2.411, 9.718, 8.651], [6.253, 6.04, 9.961], [6.595, 4.036, 5.395], [5.681, 4.539, 12.032], [0.008, 2.388, 6.947], [7.104, 4.922, 14.161], [7.185, 8.087, 12.927], [4.06, 6.4, 10.998], [1.854, 7.115, 12.207], [0.559, 6.25, 8.762], [9.084, 4.483, 5.994], [2.465, 8.565, 17.509], [1.488, 8.949, 7.565], [4.557, 3.959, 9.742], [8.576, 0.774, 6.414], [6.12, 1.372, 5.732], [6.996, 5.216, 7.695], [7.029, 0.372, 6.668], [2.499, 6.023, 11.158], [2.605, 8.134, 6.679], [6.599, 0.377, 8.293], [6.583, 7.89, 6.222], [2.344, 1.554, 17.14], [3.331, 7.354, 16.794], [7.076, 5.562, 22.44], [2.158, 0.314, 20.634], [4.402, 3.817, 18.316], [3.268, 9.061, 20.916], [0.638, 5.54, 17.819], [9.934, 3.812, 20.436], [6.133, 6.954, 16.503], [2.171, 5.425, 16.316], [10.302, 0.038, 16.64], [10.238, 3.767, 18.252], [4.634, 2.064, 22.405], [10.254, 8.951, 15.484], [0.682, 0.311, 22.022], [4.688, 0.315, 20.44], [9.883, 2.064, 22.396], [3.271, 2.064, 20.925], [8.518, 5.561, 20.913], [9.881, 5.567, 22.392], [7.078, 9.057, 22.441], [4.455, 0.876, 16.752], [1.825, 2.062, 22.448], [5.933, 0.308, 22.025], [4.685, 3.811, 20.441], [8.735, 5.438, 18.828], [3.545, 1.951, 18.861], [7.404, 3.81, 20.634], [4.959, 7.129, 18.309], [5.932, 7.309, 22.019], [10.01, 7.674, 13.495], [5.932, 3.81, 22.026], [8.52, 2.061, 20.918], [6.022, 5.434, 18.777], [3.466, 5.61, 18.732], [2.155, 3.812, 20.635], [5.867, 8.967, 18.145], [3.594, 4.941, 14.944], [9.932, 7.311, 20.429], [7.404, 0.31, 20.631], [8.888, 3.992, 16.745], [2.36, 9.964, 16.752], [7.177, 8.874, 16.412], [0.68, 3.812, 22.024], [5.448, 5.643, 15.116], [3.268, 5.564, 20.919], [1.824, 5.564, 22.442], [9.936, 0.316, 20.434], [5.674, 4.184, 16.652], [4.682, 7.309, 20.435], [7.077, 2.058, 22.445], [5.493, 0.567, 18.333], [8.646, 2.384, 18.799], [6.08, 2.494, 18.568], [9.296, 0.473, 18.196], [5.834, 9.266, 14.985], [2.748, 3.613, 17.15], [0.909, 4.243, 15.321], [8.501, 9.532, 15.072], [0.68, 7.311, 22.016], [8.9, 8.999, 18.767], [2.151, 7.312, 20.624], [4.635, 9.06, 22.391], [8.518, 9.061, 20.911], [7.268, 4.028, 17.996], [0.6, 1.983, 18.129], [7.402, 7.311, 20.623], [1.826, 9.059, 22.441], [9.839, 7.148, 18.31], [9.884, 9.062, 22.386], [4.633, 5.564, 22.396], [7.415, 0.285, 17.401], [9.433, 3.72, 10.37], [0.904, 8.144, 17.575], [3.328, 8.798, 18.843], [8.774, 8.241, 11.329], [9.65, 1.337, 11.381], [7.474, 2.097, 10.021], [9.573, 5.41, 14.712], [3.583, 10.313, 14.715], [9.019, 7.466, 16.473], [2.278, 3.308, 13.518]]}, "run_times": ["melt and quench of 2 cells with the learned potential PET-MAD, 64 runs (154 atoms): 1,943 to 4,357 s each on 4 vCPUs (AMD EPYC, Intel Xeon).", "r²SCAN relaxation, 128 runs (154 atoms): 103 to 865 s each on 16 vCPUs (AMD EPYC, Intel Xeon).", "HSE06 single point, 4 runs (154 atoms): 361 to 417 s each on 16 vCPUs (AMD EPYC)."]}